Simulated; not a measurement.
{"material": "amorphous SiO₂/largely crystalline HfO₂ with an oxide layer of 50% B and 50% Y", "family": "dipole layers between amorphous silica and largely crystalline hafnia", "design": {"dopant": "B", "codopant": "Y", "share": 50}, "added_cations_1e14_per_cm2": {"B": 3.63, "Y": 3.63}, "method": "Learned potentials made this structure. NEP89 quenched the two films, and PET-MAD relaxed them, and then, with every mass set to 25 u, melted the middle of the stack at 5000 K, held it at 3200 K for 4.5 ps, cooled it to 1400 K in 9 ps and then to 100 K, and relaxed it. r²SCAN at 500 eV (PAW, Γ point, dipole correction) then relaxed it for up to 12 steps, towards 0.12 eV/Å. Atoms tagged 0 stayed where the potentials put them, and those tagged 2 moved as one body. The undoped stacks' and crystalline oxides' values were calculated beforehand in the DFT code, with the same PAW files. A threshold shift is the vacuum step of a blank, which is the same stack with a layer of HfO₂, less this stack's.", "check_against_measurements": "This method missed its check: for six elements, differences between mean shifts were 0.32 V off, where 0.25 was allowed and predicting no change gives 0.44. That supports a large change's direction, and not its size. The other quantities are unchecked. No measured shift was compared for B. Measured with Y alone, in other stacks: −0.14 V for 0.1 nm of its oxide, and −0.22 V for 0.7 nm (Zheng et al., IEEE Transactions on Electron Devices, 2022).", "limits": "There is no silicon channel, gate metal or fixed charge, and the layer was put at the interface by hand. The potentials have no explicit long-range electrostatics. PET-MAD's energies favour large dipoles more than r²SCAN's do, so it probably exaggerates differences between layers. The slab's free faces can set its gap. The melt's height is fixed by an assumed volume for each oxide, which the added thickness mostly repeats.", "note": "This is one small glass. Its step scatters from glass to glass by 0.6 to 1.2 V, depending on the layer, so only the mean of many is a prediction. A state's shares are as the DFT code divides it among the atoms, and another division would give other shares.", "zero_of_the_shifts": "The blank only adds HfO₂ to HfO₂, which should shift nothing, yet its vacuum step lies 0.26 ± 0.05 V from that of the stack with no layer, for an unknown cause. So the zero of these shifts is unsure by about that much, and those from the blank were mostly more negative than the measured ones. This layer's mean shift is negative from the blank and positive from the stack with no layer, so the calculation doesn't show which way it moves a threshold.", "threshold_shift_of_all_cells_V": {"mean": -0.194, "standard_error": 0.08, "cells": 128, "mean_from_the_stack_with_no_layer": 0.071}, "r2SCAN": {"vacuum_step_hafnia_less_silica_eV": -1.046, "slab_gap_eV": 4.205, "highest_filled_state_shares": {"Si": 0.01, "O": 0.94, "Hf": 0.01, "Y": 0.02, "B": 0.02}, "lowest_empty_state_shares": {"Si": 0.0, "O": 0.39, "Hf": 0.61, "Y": 0.01, "B": 0.0}, "threshold_shift_V": -0.794, "largest_force_left_eV_per_angstrom": 0.084, "dopants": {"B": {"effective_coordination_number": 3.21, "oxygen_bond_angstrom": 1.396, "share_of_its_oxygens_on_Si": 0.38, "share_of_its_oxygens_on_Hf": 0.54}, "Y": {"effective_coordination_number": 5.49, "oxygen_bond_angstrom": 2.294, "share_of_its_oxygens_on_Si": 0.19, "share_of_its_oxygens_on_Hf": 0.81}}, "Si_O_Si_bridges": 44, "oxygens_on_one_Si": 8, "O_O_bonds": 0}, "structure_from_the_learned_potentials": {"cell_angstrom": [10.5, 10.5, 29.0], "elements": "Si O O O O Si Si O O O Si O Si O O Si Si O Si Si O O O O O O O Si O O Si O O O O O O O Si O Si Si O O Si O Si O O O O Si O O O O Si O O O Si O O Si O O Si O O Si Si Si O O O O Hf O O Hf Hf O O O O O Hf O O O O O Hf O O O Hf O O O O O O Hf O O Hf Hf Hf O O O O O Hf O O Hf Hf Hf O O Hf O O Hf O O O O Hf Hf O O Hf O Hf O Hf Hf O Hf Hf O O Y O Y B O O O O O B O Y B Y O B O O O", "tags": "11111010010010001101010101001101001111001001101010010010000111100101101111211121121112111212112221221111212212122111111222222121212211222212222211111111111111111111", "positions_angstrom": [[6.756, 3.874, 12.316], [6.863, 7.074, 11.587], [2.518, 8.652, 11.237], [8.046, 0.986, 10.739], [8.217, 4.514, 12.607], [1.683, 9.349, 5.95], [9.147, 6.942, 9.59], [3.358, 4.165, 8.546], [4.925, 0.256, 5.707], [8.439, 8.32, 10.052], [9.61, 0.079, 6.134], [5.833, 0.377, 8.174], [3.21, 2.0, 11.546], [0.012, 7.313, 8.826], [5.95, 8.423, 5.378], [5.747, 9.278, 8.444], [8.078, 2.459, 10.057], [5.66, 5.051, 12.598], [7.364, 8.308, 6.222], [5.246, 1.898, 13.945], [2.105, 6.207, 7.793], [0.298, 4.44, 12.415], [8.967, 1.576, 5.956], [0.0, 0.505, 14.779], [4.511, 8.769, 7.499], [5.75, 8.874, 9.987], [7.072, 8.589, 7.805], [4.584, 9.181, 5.904], [8.841, 0.482, 12.938], [6.556, 7.18, 14.172], [1.116, 0.447, 8.255], [4.452, 1.762, 12.53], [8.209, 4.13, 6.646], [3.106, 8.949, 5.227], [9.455, 6.048, 10.881], [2.298, 6.137, 12.285], [6.799, 3.258, 10.777], [4.46, 2.785, 15.137], [8.014, 2.541, 6.878], [8.266, 6.064, 8.546], [7.061, 8.491, 10.877], [0.682, 6.831, 7.421], [0.907, 7.991, 6.343], [0.389, 9.533, 12.397], [5.864, 6.655, 12.778], [1.533, 2.036, 8.24], [9.927, 9.955, 13.652], [8.243, 2.182, 8.45], [1.502, 4.956, 10.113], [2.145, 10.183, 7.262], [6.48, 2.259, 6.47], [1.53, 9.941, 11.299], [10.131, 0.107, 7.692], [10.202, 5.732, 6.765], [9.359, 8.73, 14.544], [7.892, 6.78, 6.053], [8.597, 5.654, 6.997], [3.987, 2.076, 7.28], [8.492, 9.428, 5.814], [6.541, 2.789, 13.478], [1.714, 4.739, 11.72], [3.575, 6.516, 10.029], [9.344, 3.387, 10.48], [5.31, 1.259, 6.911], [0.48, 10.253, 5.256], [3.527, 1.978, 9.944], [3.064, 2.584, 8.478], [1.105, 10.318, 9.767], [4.486, 7.44, 12.463], [2.675, 5.5, 9.113], [3.215, 7.22, 11.483], [9.443, 4.596, 11.568], [2.32, 8.31, 15.654], [4.563, 8.735, 15.654], [1.979, 9.324, 21.96], [2.21, 1.113, 18.969], [7.486, 6.488, 18.309], [1.667, 7.193, 17.972], [8.977, 9.324, 21.958], [5.53, 9.365, 19.345], [1.215, 5.219, 17.807], [3.729, 8.997, 23.772], [9.21, 7.73, 18.26], [10.492, 5.446, 16.278], [0.153, 9.961, 20.099], [1.974, 1.351, 21.758], [8.888, 4.1, 16.211], [0.496, 4.712, 19.828], [1.574, 3.172, 17.917], [5.478, 4.072, 21.958], [7.217, 2.537, 19.395], [8.979, 4.076, 21.962], [3.623, 7.129, 16.772], [3.891, 10.093, 20.16], [3.728, 1.305, 23.712], [0.227, 6.557, 23.723], [3.73, 10.436, 22.242], [4.859, 2.811, 17.93], [7.228, 6.556, 23.718], [1.979, 4.075, 21.957], [0.005, 2.257, 20.089], [7.194, 10.289, 20.181], [3.649, 4.109, 20.131], [5.584, 3.838, 19.587], [0.231, 3.746, 23.771], [7.311, 4.984, 20.159], [5.478, 7.851, 23.348], [0.227, 10.438, 22.243], [8.988, 3.63, 19.659], [7.227, 3.746, 23.773], [8.792, 4.94, 18.127], [0.227, 8.999, 23.771], [8.976, 1.352, 21.761], [5.781, 5.245, 18.144], [5.434, 4.158, 16.371], [8.335, 0.668, 15.86], [9.572, 2.627, 15.131], [7.404, 1.369, 17.68], [8.784, 9.094, 19.708], [8.977, 7.852, 23.349], [8.979, 6.603, 21.764], [3.729, 6.555, 23.72], [5.477, 2.6, 23.348], [5.476, 1.351, 21.762], [0.228, 1.305, 23.714], [1.928, 2.922, 19.997], [7.226, 8.997, 23.772], [7.25, 5.249, 15.616], [5.476, 6.599, 21.764], [4.169, 8.117, 18.417], [8.978, 2.6, 23.347], [1.977, 7.853, 23.352], [9.34, 2.528, 17.809], [3.066, 5.17, 16.965], [0.228, 5.19, 22.249], [5.479, 9.322, 21.956], [3.729, 5.189, 22.247], [7.229, 1.304, 23.719], [0.141, 0.995, 18.477], [7.229, 5.187, 22.246], [1.977, 6.603, 21.767], [1.978, 2.6, 23.344], [7.229, 10.438, 22.245], [3.728, 3.746, 23.772], [6.069, 10.352, 17.642], [6.744, 9.394, 15.313], [6.922, 7.412, 16.552], [3.147, 1.841, 16.924], [9.423, 1.284, 15.243], [8.853, 0.024, 18.327], [2.655, 3.464, 11.96], [2.192, 0.792, 11.882], [5.077, 6.066, 15.668], [6.967, 7.877, 19.601], [3.321, 9.337, 15.584], [7.219, 9.644, 11.993], [2.144, 9.108, 19.29], [6.478, 6.502, 15.481], [0.143, 8.222, 16.431], [7.089, 3.004, 16.532], [8.03, 0.251, 11.884], [0.907, 9.877, 17.549], [5.744, 0.509, 14.491], [3.057, 0.133, 15.718]]}, "structure_after_r2SCAN": {"cell_angstrom": [10.5, 10.5, 29.0], "elements": "Si O O O O Si Si O O O Si O Si O O Si Si O Si Si O O O O O O O Si O O Si O O O O O O O Si O Si Si O O Si O Si O O O O Si O O O O Si O O O Si O O Si O O Si O O Si Si Si O O O O Hf O O Hf Hf O O O O O Hf O O O O O Hf O O O Hf O O O O O O Hf O O Hf Hf Hf O O O O O Hf O O Hf Hf Hf O O Hf O O Hf O O O O Hf Hf O O Hf O Hf O Hf Hf O Hf Hf O O Y O Y B O O O O O B O Y B Y O B O O O", "tags": "11111010010010001101010101001101001111001001101010010010000111100101101111211121121112111212112221221111212212122111111222222121212211222212222211111111111111111111", "positions_angstrom": [[6.81, 3.803, 12.24], [6.83, 6.942, 11.382], [2.688, 8.668, 11.144], [7.978, 0.904, 10.693], [8.25, 4.47, 12.566], [1.683, 9.349, 5.95], [9.163, 6.909, 9.595], [3.358, 4.165, 8.546], [4.925, 0.256, 5.707], [8.474, 8.299, 10.052], [9.61, 0.079, 6.134], [5.833, 0.377, 8.174], [3.234, 1.978, 11.498], [0.012, 7.313, 8.826], [5.95, 8.423, 5.378], [5.747, 9.278, 8.444], [8.108, 2.39, 10.051], [5.682, 4.943, 12.514], [7.364, 8.308, 6.222], [5.348, 1.739, 13.741], [2.105, 6.207, 7.793], [0.344, 4.423, 12.418], [8.967, 1.576, 5.956], [0.1, 0.38, 14.619], [4.511, 8.769, 7.499], [5.761, 8.891, 9.986], [7.072, 8.589, 7.805], [4.584, 9.181, 5.904], [9.006, 0.324, 12.749], [6.739, 7.064, 13.959], [1.116, 0.447, 8.255], [4.556, 1.687, 12.334], [8.209, 4.13, 6.646], [3.106, 8.949, 5.227], [9.49, 5.973, 10.848], [2.328, 6.146, 12.258], [6.844, 3.238, 10.697], [4.546, 2.606, 14.907], [8.014, 2.541, 6.878], [8.266, 6.064, 8.546], [7.069, 8.424, 10.834], [0.682, 6.831, 7.421], [0.907, 7.991, 6.343], [0.54, 9.357, 12.304], [5.919, 6.542, 12.649], [1.533, 2.036, 8.24], [10.055, 9.799, 13.515], [8.243, 2.182, 8.45], [1.516, 4.948, 10.118], [2.145, 10.183, 7.262], [6.48, 2.259, 6.47], [1.638, 9.903, 11.243], [10.131, 0.107, 7.692], [10.202, 5.732, 6.765], [9.467, 8.568, 14.371], [7.892, 6.78, 6.053], [8.597, 5.654, 6.997], [3.987, 2.076, 7.28], [8.492, 9.428, 5.814], [6.643, 2.666, 13.354], [1.758, 4.727, 11.722], [3.622, 6.477, 10.011], [9.404, 3.262, 10.522], [5.31, 1.259, 6.911], [0.48, 10.253, 5.256], [3.534, 1.95, 9.905], [3.064, 2.584, 8.478], [1.144, 10.292, 9.743], [4.551, 7.369, 12.433], [2.675, 5.5, 9.113], [3.279, 7.202, 11.453], [9.495, 4.527, 11.55], [2.451, 8.044, 15.3], [4.679, 8.531, 15.366], [2.178, 9.139, 21.557], [2.401, 0.859, 18.596], [7.67, 6.258, 18.032], [1.89, 6.921, 17.644], [9.176, 9.139, 21.556], [5.714, 9.149, 18.999], [1.433, 4.953, 17.449], [3.928, 8.813, 23.37], [9.404, 7.485, 17.947], [10.693, 5.268, 15.938], [0.341, 9.769, 19.723], [2.173, 1.167, 21.356], [9.03, 3.947, 15.866], [0.719, 4.478, 19.44], [1.753, 2.893, 17.514], [5.677, 3.888, 21.556], [7.433, 2.343, 19.079], [9.178, 3.891, 21.559], [3.787, 6.913, 16.465], [4.077, 9.902, 19.778], [3.926, 1.12, 23.31], [0.426, 6.372, 23.32], [3.928, 10.252, 21.839], [5.075, 2.55, 17.637], [7.427, 6.371, 23.315], [2.178, 3.891, 21.554], [0.208, 2.018, 19.667], [7.384, 10.123, 19.772], [3.829, 3.885, 19.752], [5.774, 3.61, 19.253], [0.429, 3.561, 23.369], [7.511, 4.799, 19.778], [5.676, 7.667, 22.946], [0.426, 10.254, 21.84], [9.198, 3.395, 19.28], [7.425, 3.562, 23.371], [9.012, 4.739, 17.79], [0.426, 8.815, 23.369], [9.174, 1.168, 21.359], [5.929, 5.04, 17.84], [5.577, 3.989, 16.084], [8.368, 0.555, 15.512], [9.586, 2.494, 14.703], [7.55, 1.181, 17.366], [8.98, 8.914, 19.316], [9.176, 7.668, 22.946], [9.178, 6.419, 21.362], [3.928, 6.371, 23.318], [5.676, 2.416, 22.945], [5.674, 1.166, 21.359], [0.426, 1.121, 23.312], [2.125, 2.674, 19.618], [7.425, 8.812, 23.37], [7.422, 5.127, 15.366], [5.674, 6.414, 21.362], [4.361, 7.887, 18.104], [9.177, 2.416, 22.945], [2.176, 7.668, 22.949], [9.512, 2.32, 17.417], [3.293, 4.913, 16.631], [0.427, 5.006, 21.846], [5.678, 9.138, 21.554], [3.928, 5.005, 21.844], [7.427, 1.12, 23.316], [0.353, 0.764, 18.034], [7.427, 5.003, 21.844], [2.175, 6.419, 21.365], [2.177, 2.416, 22.942], [7.428, 10.254, 21.842], [3.926, 3.562, 23.369], [6.218, 10.148, 17.29], [6.85, 9.228, 15.067], [7.034, 7.256, 16.332], [3.379, 1.544, 16.61], [9.471, 1.168, 14.931], [9.043, -0.184, 17.912], [2.708, 3.447, 11.944], [2.21, 0.781, 11.858], [5.246, 5.892, 15.359], [7.175, 7.693, 19.276], [3.42, 9.097, 15.245], [7.253, 9.528, 11.998], [2.32, 8.863, 18.967], [6.64, 6.364, 15.253], [0.305, 7.883, 16.121], [7.247, 2.869, 16.265], [8.073, 0.128, 11.806], [1.084, 9.564, 17.232], [5.819, 0.334, 14.241], [3.131, -0.107, 15.336]]}, "run_times": ["melt and quench of 2 cells with the learned potential PET-MAD, 64 runs (164 atoms): 2,114 to 5,485 s each on 4 vCPUs (AMD EPYC, Intel Xeon).", "r²SCAN relaxation, 128 runs (164 atoms): 118 to 1,173 s each on 16 vCPUs (AMD EPYC, Intel Xeon).", "HSE06 single point, 4 runs (164 atoms): 602 to 1,145 s each on 16 vCPUs (Intel Xeon)."]}